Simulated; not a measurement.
{"formula": "Sr2CaCu4O8", "space_group": "Cmmm", "property": "optical response and colour of a metal", "method": {"name": "r²SCAN", "program": "dft", "known_error": "In our tests on 21 metals, its reflectance near 633 nm missed the measured one by 4 percentage points in the median, but by 19 to 28 in copper, TiN and AuAl₂, and in an earlier test by 38 in VN."}, "notes": ["The spectrum is that of independent particles, without local fields or spin–orbit coupling. The free electrons' damping isn't calculated, but taken as 0.1 eV. The transitions between bands are smeared by 0.1 eV, and their lifetimes, which would smooth peaks and dips, are left out.", "A reflectance is a flat surface's at normal incidence, and the colour is that of its mirror reflection in daylight. They and ε are means over polarisations. The film is free-standing and has that mean ε, and the sunlight is AM1.5G. The sphere is far smaller than the wavelength, and a value for a range is a mean over photon energy. The dip is the lowest clear local minimum from 390 to 750 nm, and its place is only rough.", "r²SCAN puts the filled d bands of Cu too high, so any transitions from them begin too low, in a true metal by some tenths of an eV. Correlation, which makes the electrons of a narrow d band heavier, is left out, so the real plasma energies are probably lower.", "The lowest plasmon is taken as the first energy at which ε₁ rises through zero with an ε₂ under 2, or under 5 if that zero is sharp. The strongest peak of energy loss can lie far higher."], "caution": "The crystal's structure or ground state is in some doubt; see the notes after the results.", "structure": {"cell": {"a": 3.779, "b": 26.743, "c": 3.727}, "sites": [["Sr", "4i", 0, 0.1309, 0], ["Ca", "2a", 0, 0, 0], ["Cu", "4j", 0, 0.2879, 0.5], ["Cu", "4j", 0, 0.4364, 0.5], ["O", "4i", 0, 0.4421, 0], ["O", "4j", 0, 0.0585, 0.5], ["O", "4j", 0, 0.2176, 0.5], ["O", "4j", 0, 0.3553, 0.5]], "relaxed_in": "r²SCAN", "starting_structure": "a calculated one, made by putting other elements into a structure from the Materials Project or the Crystallography Open Database and relaxing it with the learned potential PET-OMat"}, "values": {"unscreened_plasma_energy_of_free_electrons_eV": 3.32, "least_unscreened_plasma_energy_over_polarisations_eV": 0.65, "polarisation_of_plasmon_and_onset": "along a", "lowest_plasmon_eV": 3.63, "interband_onset_eV": null, "width_of_clear_window_above_plasmon_eV": 0.35, "reflectance_percent": {"450 nm": 31, "550 nm": 26, "633 nm": 35, "650 nm": 37}, "permittivity_at_633_nm": {"ε1": 0.27, "ε2": 5.1}, "dip_in_reflectance": {"wavelength_nm": 550, "reflectance_percent": 26}, "interband_ε2": {"0.5 eV": 7.1, "0.75 eV": 2.0, "1 eV": 4.2, "1.25 eV": 6.3, "1.5 eV": 6.7, "2 eV": 4.8, "3 eV": 2.9, "5 eV": 1.5}, "colour_CIELAB": {"L*": 60, "a*": 7, "b*": -4, "C*": 9}, "sunlight_absorbed_by_an_opaque_piece_percent": 59, "daylight_through_a_10_nm_film_percent": 60, "width_of_hyperbolic_range_eV": 0.64, "absorption_of_a_small_sphere_in_water_um2_per_um3": {"400 to 700 nm": 34, "700 to 1350 nm": 15}, "mean_interband_ε2_from_800_to_2500_nm": 4.9}, "ground_state": {"method": "r²SCAN", "program": "dft", "energy_above_hull_meV_per_atom": 23, "magnetic_order": "none", "kind_of_order_is_decided_in_this_method": false}, "notes_on_the_results": {"notes": ["The free electrons' plasma energy is 3.32 eV (4.8 along a, 0.7 along b and 3.2 along c). The plasmon is given for light polarised along a, where the crystal conducts best. With the transitions between bands, the lowest plasmon lies at 3.63 eV, where that polarisation's ε₁ rises through zero and ε₂, with the free electrons' part, is 0.94. By axis, the lowest plasmons are: 3.63 eV along a, 3.21 eV (a zero at 0.57 eV is too damped) along b and 1.94 eV along c.", "Up to 8 eV, the mean ε₂ of the transitions between bands has local peaks of 6.8 at 1.6 eV and 2.7 at 6.4 eV. For light polarised along a, the ε₂ of the transitions between bands is already over 1 at 0.3 eV, the lowest energy that is looked at, so no onset is given. But it falls under 1 higher up. Counting only energies below 5 eV, it stays there longest from 3.57 eV, and that stretch ends at 3.97 eV. It stays under 1 from the plasmon up to 3.97 eV, which is a clear window of 0.35 eV.", "At 633 nm, by axis, ε is −3.5 + 4.6i along a, 4.1 + 8.8i along b and 0.12 + 1.9i along c. Depending on the polarisation, it reflects 52% along a, 34% along b and 18% along c, a contrast of 34 points.", "Between 0.5 and 5 eV, a small sphere of it in water absorbs with its most prominent peak at 3.04 eV, where its cross-section for each volume is 61 μm² per μm³ and ε is −1.8 + 2.4i for the polarisation that absorbs most. The sphere's plasmon needs ε₁ near −3.5 and a small ε₂.", "From 0.62 eV to 1.26 eV the crystal is hyperbolic: ε₁ is negative for one polarisation and positive for another, and in both larger in size than ε₂. The loss matters least at 0.77 eV, where ε is −31 + 8.3i along a, 6.6 + 1.8i along b and −9.7 + 3.0i along c. Its lower end is set by the positive ε₁, and just beyond it ε is 2.2 + 2.3i along b. Its upper end is set by the negative ε₁, and just beyond it ε is −7.9 + 8.1i along a.", "The remaining notes are on the crystal's structure and ground state.", "The magnetic order is undecided, since the lowest states are too close to rank with confidence.", "By the formula's charges, there are holes on its Cu or its anions, which r²SCAN may spread too far. So the real crystal may have moments or a gap, as most other salts with such holes do in our calculations."]}, "run_times": {"this_property": ["r²SCAN single point with independent-particle optics (15 atoms, 324 k-points, 155 bands, k·p interpolation between the k-points): 2.3 min on 4 vCPUs (AMD EPYC)."]}}